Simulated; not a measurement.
{"material": "amorphous SiO₂/largely crystalline HfO₂ with an oxide layer of 75% La and 25% Tl", "family": "dipole layers between amorphous silica and largely crystalline hafnia", "design": {"dopant": "Tl", "codopant": "La", "share": 75}, "added_cations_1e14_per_cm2": {"La": 5.44, "Tl": 1.81}, "method": "Learned potentials made this structure. NEP89 quenched the two films, and PET-MAD relaxed them, and then, with every mass set to 25 u, melted the middle of the stack at 5000 K, held it at 3200 K for 4.5 ps, cooled it to 1400 K in 9 ps and then to 100 K, and relaxed it. r²SCAN at 500 eV (PAW, Γ point, dipole correction) then relaxed it for up to 12 steps, towards 0.12 eV/Å. Atoms tagged 0 stayed where the potentials put them, and those tagged 2 moved as one body. The undoped stacks' and crystalline oxides' values were calculated beforehand in the DFT code, with the same PAW files. A threshold shift is the vacuum step of a blank, which is the same stack with a layer of HfO₂, less this stack's.", "check_against_measurements": "This method missed its check: for six elements, differences between mean shifts were 0.32 V off, where 0.25 was allowed and predicting no change gives 0.44. That supports a large change's direction, and not its size. The other quantities are unchecked. No measured shift was compared for Tl.", "limits": "There is no silicon channel, gate metal or fixed charge, and the layer was put at the interface by hand. The potentials have no explicit long-range electrostatics. PET-MAD's energies favour large dipoles more than r²SCAN's do, so it probably exaggerates differences between layers. The slab's free faces can set its gap. The melt's height is fixed by an assumed volume for each oxide, which the added thickness mostly repeats.", "note": "This is one small glass. Its step scatters from glass to glass by 0.6 to 1.2 V, depending on the layer, so only the mean of many is a prediction. A state's shares are as the DFT code divides it among the atoms, and another division would give other shares.", "zero_of_the_shifts": "The blank only adds HfO₂ to HfO₂, which should shift nothing, yet its vacuum step lies 0.26 ± 0.05 V from that of the stack with no layer, for an unknown cause. So the zero of these shifts is unsure by about that much, and those from the blank were mostly more negative than the measured ones.", "threshold_shift_of_all_cells_V": {"mean": -0.825, "standard_error": 0.069, "cells": 127, "mean_from_the_stack_with_no_layer": -0.556}, "r2SCAN": {"vacuum_step_hafnia_less_silica_eV": -0.285, "slab_gap_eV": 3.335, "highest_filled_state_shares": {"Si": 0.02, "O": 0.61, "Hf": 0.02, "Tl": 0.32, "La": 0.02}, "lowest_empty_state_shares": {"Si": 0.01, "O": 0.13, "Hf": 0.0, "Tl": 0.02, "La": 0.83}, "threshold_shift_V": -1.51, "largest_force_left_eV_per_angstrom": 0.112, "dopants": {"La": {"effective_coordination_number": 4.97, "oxygen_bond_angstrom": 2.407, "share_of_its_oxygens_on_Si": 0.42, "share_of_its_oxygens_on_Hf": 0.5}, "Tl": {"effective_coordination_number": 3.28, "oxygen_bond_angstrom": 2.528, "share_of_its_oxygens_on_Si": 0.57, "share_of_its_oxygens_on_Hf": 0.57}}, "Si_O_Si_bridges": 43, "oxygens_on_one_Si": 10, "O_O_bonds": 0}, "structure_from_the_learned_potentials": {"cell_angstrom": [10.5, 10.5, 29.0], "elements": "Si O O Si O O Si O O O O O O O O O O O Si Si O Si O O O O Si Si O O Si O O Si Si O Si O Si Si O O O O Si Si O O O O O O O Si Si O O O Si Si Si O O Si O O O Si O O O Si O O O O Hf O O O O Hf O O O O Hf O O O O O O Hf O Hf O O Hf O O O O Hf Hf Hf Hf Hf O Hf Hf Hf Hf O Hf Hf Hf O Hf O O O O Hf O Hf O O O O O O O O O O Hf O O Hf O Hf O O O O Tl Tl O O O O La O O La O La O La La La", "tags": "001001101000110110010000100110111011001001111000011011011100100101110101111211211112112222121222212212221121211121221122111221112212122211222112111111111111111111", "positions_angstrom": [[9.808, 4.388, 5.832], [6.827, 3.411, 7.626], [7.782, 8.343, 13.107], [0.954, 9.727, 6.279], [6.502, 7.398, 5.283], [4.8, 6.709, 9.776], [2.997, 4.492, 9.033], [2.878, 5.903, 8.188], [8.464, 7.52, 9.661], [0.759, 0.532, 5.294], [5.803, 4.938, 5.835], [9.678, 7.114, 7.287], [4.07, 0.678, 15.373], [4.853, 9.412, 10.215], [9.866, 4.404, 7.447], [2.937, 8.339, 8.805], [8.849, 4.577, 12.008], [4.779, 7.23, 7.12], [6.358, 0.833, 6.267], [8.465, 0.587, 10.97], [8.28, 4.0, 5.438], [10.03, 7.358, 5.724], [0.396, 3.266, 5.339], [7.738, 0.859, 7.166], [6.922, 4.125, 10.094], [0.888, 8.255, 5.598], [6.811, 3.658, 6.029], [9.987, 7.176, 10.306], [2.297, 9.826, 10.866], [4.859, 0.7, 6.983], [10.495, 4.349, 8.913], [2.478, 7.174, 11.102], [5.907, 2.554, 12.574], [3.263, 0.778, 7.418], [5.91, 3.355, 8.976], [3.347, 4.768, 10.639], [3.914, 7.117, 8.463], [10.159, 9.804, 7.301], [5.748, 1.522, 11.388], [6.037, 6.415, 6.478], [4.265, 3.652, 8.445], [10.214, 8.799, 14.094], [5.811, 1.957, 9.79], [1.534, 3.81, 8.93], [3.831, 6.258, 11.101], [0.844, 1.93, 6.144], [7.196, 6.24, 7.637], [6.655, 10.052, 5.286], [10.175, 5.834, 5.157], [4.21, 0.974, 11.567], [10.454, 5.758, 9.734], [2.39, 1.992, 6.707], [0.487, 8.297, 9.733], [3.692, 0.014, 10.354], [7.415, 8.677, 5.68], [9.364, 10.06, 11.825], [9.483, 3.394, 9.687], [3.273, 0.862, 9.027], [9.21, 0.554, 7.813], [8.287, 7.394, 8.055], [8.354, 3.643, 10.833], [6.299, 2.237, 5.422], [8.869, 8.301, 5.036], [2.029, 8.415, 10.149], [10.222, 1.77, 7.344], [8.511, 2.113, 11.502], [6.878, 0.239, 11.335], [5.213, 0.3, 16.447], [7.6, 8.695, 7.323], [8.905, 0.43, 9.413], [2.43, 9.941, 6.947], [9.332, 8.713, 12.785], [7.708, 4.955, 18.079], [0.946, 0.193, 18.252], [6.178, 5.56, 20.381], [6.218, 9.01, 23.953], [6.081, 5.346, 17.001], [4.439, 8.608, 19.567], [2.72, 9.013, 23.955], [0.634, 3.047, 18.936], [4.738, 0.563, 18.033], [2.555, 9.188, 18.712], [6.991, 6.561, 15.766], [4.465, 6.607, 21.95], [0.778, 8.494, 19.594], [2.762, 0.131, 20.268], [4.463, 2.609, 23.526], [9.716, 6.571, 23.911], [0.967, 9.332, 22.141], [2.717, 3.758, 23.964], [9.44, 9.675, 16.68], [6.214, 1.316, 23.897], [2.516, 2.813, 16.723], [2.717, 10.447, 22.421], [0.959, 1.361, 21.942], [6.219, 10.448, 22.424], [4.463, 1.357, 21.941], [7.894, 8.348, 19.597], [9.718, 10.451, 22.427], [9.718, 9.015, 23.959], [9.689, 5.506, 20.242], [4.468, 9.33, 22.135], [7.967, 1.36, 21.945], [4.468, 7.863, 23.531], [1.086, 1.407, 19.829], [7.776, 1.402, 19.798], [0.964, 2.609, 23.531], [8.413, 0.942, 16.586], [6.212, 3.758, 23.954], [0.944, 6.464, 19.592], [7.9, 6.324, 19.64], [2.565, 3.963, 18.282], [7.97, 7.864, 23.532], [9.687, 0.361, 20.232], [6.215, 5.198, 22.43], [2.716, 5.199, 22.437], [4.388, 6.491, 19.698], [9.877, 5.11, 15.176], [0.968, 7.865, 23.536], [9.715, 1.319, 23.902], [6.536, 1.159, 15.992], [2.98, 2.591, 19.711], [9.584, 7.198, 18.091], [9.717, 5.201, 22.438], [7.97, 6.609, 21.949], [6.157, 9.073, 18.669], [8.588, 2.218, 18.118], [6.203, 0.059, 20.313], [7.968, 4.083, 22.144], [7.971, 9.332, 22.139], [2.641, 5.372, 20.301], [2.717, 6.57, 23.907], [5.714, 9.255, 16.65], [2.713, 1.316, 23.892], [0.966, 4.085, 22.149], [6.22, 6.568, 23.902], [9.59, 9.198, 18.664], [6.203, 2.605, 19.734], [4.462, 4.08, 22.139], [7.965, 2.612, 23.531], [9.714, 3.76, 23.964], [4.609, 1.489, 19.861], [5.423, 4.116, 15.597], [0.963, 6.612, 21.954], [7.733, 10.453, 18.333], [6.031, 7.043, 18.357], [6.755, 5.211, 13.541], [3.839, 7.625, 15.703], [9.851, 7.407, 11.874], [2.701, 7.208, 18.644], [4.33, 5.034, 18.168], [1.143, 5.34, 17.921], [6.346, 8.179, 11.297], [1.823, 2.468, 14.012], [4.79, 6.593, 12.309], [9.761, 4.118, 17.334], [2.607, 9.339, 16.762], [4.172, 2.745, 14.3], [9.758, 2.052, 15.598], [1.594, 0.822, 15.896], [9.103, 7.351, 15.623], [10.329, 3.474, 13.71]]}, "structure_after_r2SCAN": {"cell_angstrom": [10.5, 10.5, 29.0], "elements": "Si O O Si O O Si O O O O O O O O O O O Si Si O Si O O O O Si Si O O Si O O Si Si O Si O Si Si O O O O Si Si O O O O O O O Si Si O O O Si Si Si O O Si O O O Si O O O Si O O O O Hf O O O O Hf O O O O Hf O O O O O O Hf O Hf O O Hf O O O O Hf Hf Hf Hf Hf O Hf Hf Hf Hf O Hf Hf Hf O Hf O O O O Hf O Hf O O O O O O O O O O Hf O O Hf O Hf O O O O Tl Tl O O O O La O O La O La O La La La", "tags": "001001101000110110010000100110111011001001111000011011011100100101110101111211211112112222121222212212221121211121221122111221112212122211222112111111111111111111", "positions_angstrom": [[9.808, 4.388, 5.832], [6.827, 3.411, 7.626], [7.865, 8.419, 13.156], [0.954, 9.727, 6.279], [6.502, 7.398, 5.283], [4.766, 6.704, 9.792], [2.988, 4.49, 9.03], [2.878, 5.903, 8.188], [8.442, 7.503, 9.664], [0.759, 0.532, 5.294], [5.803, 4.938, 5.835], [9.678, 7.114, 7.287], [3.39, 0.167, 15.082], [4.82, 9.379, 10.251], [9.866, 4.404, 7.447], [2.923, 8.336, 8.772], [8.791, 4.674, 11.88], [4.779, 7.23, 7.12], [6.358, 0.833, 6.267], [8.397, 0.625, 10.94], [8.28, 4.0, 5.438], [10.03, 7.358, 5.724], [0.396, 3.266, 5.339], [7.738, 0.859, 7.166], [6.858, 4.166, 10.046], [0.888, 8.255, 5.598], [6.811, 3.658, 6.029], [9.962, 7.182, 10.311], [2.247, 9.8, 10.829], [4.859, 0.7, 6.983], [10.487, 4.356, 8.918], [2.381, 7.143, 11.03], [5.794, 2.478, 12.618], [3.263, 0.778, 7.418], [5.884, 3.35, 8.962], [3.32, 4.763, 10.637], [3.914, 7.117, 8.463], [10.159, 9.804, 7.301], [5.686, 1.509, 11.387], [6.037, 6.415, 6.478], [4.265, 3.652, 8.445], [10.349, 8.992, 14.028], [5.789, 1.961, 9.792], [1.524, 3.811, 8.919], [3.756, 6.272, 11.089], [0.844, 1.93, 6.144], [7.196, 6.24, 7.637], [6.655, 10.052, 5.286], [10.175, 5.834, 5.157], [4.141, 0.965, 11.538], [10.45, 5.763, 9.742], [2.39, 1.992, 6.707], [0.435, 8.294, 9.66], [3.652, -0.026, 10.347], [7.415, 8.677, 5.68], [9.344, 10.164, 11.812], [9.451, 3.388, 9.643], [3.265, 0.844, 9.021], [9.21, 0.554, 7.813], [8.287, 7.394, 8.055], [8.3, 3.704, 10.749], [6.299, 2.237, 5.422], [8.869, 8.301, 5.036], [1.972, 8.405, 10.089], [10.222, 1.77, 7.344], [8.392, 2.171, 11.438], [6.83, 0.235, 11.325], [4.526, -0.159, 16.174], [7.6, 8.695, 7.323], [8.878, 0.442, 9.4], [2.43, 9.941, 6.947], [9.403, 8.83, 12.779], [7.036, 4.58, 17.871], [0.325, -0.203, 17.969], [5.505, 5.185, 20.119], [5.544, 8.64, 23.678], [5.489, 5.072, 16.746], [3.782, 8.216, 19.307], [2.045, 8.642, 23.68], [0.03, 2.619, 18.567], [4.058, 0.099, 17.764], [1.901, 8.806, 18.452], [6.553, 6.274, 15.593], [3.79, 6.237, 21.675], [0.124, 8.116, 19.33], [2.1, -0.253, 20.002], [3.788, 2.239, 23.252], [9.042, 6.201, 23.636], [0.292, 8.962, 21.866], [2.042, 3.388, 23.689], [8.811, 9.379, 16.385], [5.54, 0.946, 23.622], [2.084, 2.456, 16.365], [2.042, 10.077, 22.146], [0.284, 0.991, 21.666], [5.544, 10.077, 22.149], [3.788, 0.986, 21.666], [7.267, 7.976, 19.305], [9.043, 10.081, 22.152], [9.044, 8.644, 23.684], [9.028, 5.134, 19.939], [3.793, 8.96, 21.86], [7.292, 0.99, 21.67], [3.794, 7.493, 23.256], [0.438, 1.019, 19.538], [7.11, 1.01, 19.516], [0.29, 2.239, 23.256], [7.725, 0.608, 16.302], [5.537, 3.388, 23.679], [0.31, 6.086, 19.308], [7.22, 5.96, 19.41], [1.963, 3.556, 17.94], [7.295, 7.493, 23.257], [9.027, -0.017, 19.943], [5.54, 4.828, 22.155], [2.041, 4.828, 22.162], [3.72, 6.108, 19.431], [9.405, 4.842, 15.013], [0.293, 7.495, 23.261], [9.04, 0.949, 23.627], [5.813, 0.762, 15.722], [2.338, 2.194, 19.398], [8.995, 6.87, 17.75], [9.042, 4.831, 22.163], [7.295, 6.239, 21.674], [5.499, 8.699, 18.4], [7.91, 1.844, 17.842], [5.546, -0.338, 20.034], [7.293, 3.713, 21.869], [7.296, 8.962, 21.864], [1.987, 5.002, 20.031], [2.042, 6.2, 23.632], [5.041, 8.807, 16.369], [2.038, 0.946, 23.617], [0.291, 3.715, 21.874], [5.545, 6.198, 23.627], [8.954, 8.838, 18.364], [5.527, 2.189, 19.444], [3.788, 3.71, 21.864], [7.29, 2.242, 23.256], [9.04, 3.39, 23.688], [3.943, 1.081, 19.585], [4.906, 3.903, 15.268], [0.288, 6.242, 21.678], [7.064, 10.076, 18.03], [5.384, 6.679, 18.117], [6.386, 4.872, 13.4], [3.083, 7.133, 15.531], [9.881, 7.511, 11.867], [2.046, 6.831, 18.364], [3.699, 4.68, 17.873], [0.534, 4.942, 17.654], [6.272, 8.164, 11.463], [1.324, 2.105, 13.728], [4.643, 6.669, 12.334], [9.093, 3.786, 17.129], [1.932, 8.871, 16.493], [3.602, 2.342, 14.233], [9.097, 1.709, 15.334], [0.893, 0.24, 15.509], [8.641, 7.033, 15.342], [9.887, 3.18, 13.567]]}, "run_times": ["melt and quench of 2 cells with the learned potential PET-MAD, 64 runs (162 atoms): 4,202 to 8,250 s each on 4 vCPUs (AMD EPYC).", "r²SCAN relaxation, 127 runs (162 atoms): 141 to 1,299 s each on 16 vCPUs (AMD EPYC, Intel Xeon).", "HSE06 single point, 4 runs (162 atoms): 503 to 770 s each on 16 vCPUs (AMD EPYC, Intel Xeon)."]}